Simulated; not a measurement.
{"formula": "Nb6Cr5Fe", "space_group": "Immm", "property": "electric field gradients and quadrupole couplings", "method": {"name": "r²SCAN", "program": "dft", "known_error": "In our tests on 74 crystals, none a known magnet or with a U, 83 quadrupole couplings lay typically 10% from the measured ones, but small ones can be far off, and in four salts with nearly degenerate d orbitals Fe's Mössbauer splittings were mostly 1.6 to 3 times too large."}, "notes": ["The gradients are those of the magnetic state, whose order, uneven filling of the orbitals or slight distortion can give a site a gradient or an asymmetry that the structure's symmetry forbids. An NQR line leaves out the hyperfine field of that order, which would split it.", "The remaining notes are on the crystal's structure and ground state.", "r²SCAN puts the magnetic metals Cr, Fe and Co too low in energy beside many of their compounds, so one that has been made can seem unstable, most of all where that element is among its competing phases.", "r²SCAN can give a metal moments that are too large, or that the real one lacks, and can choose the wrong order."], "caution": "Some of these results are doubtful; see the notes after them.", "structure": {"cell": {"a": 4.381, "b": 6.188, "c": 13.069}, "sites": [["Nb", "4g", 0, 0.2508, 0], ["Nb", "8l", 0, 0.2496, 0.3337], ["Cr", "2b", 0, 0.5, 0.5], ["Cr", "4i", 0, 0, 0.166], ["Cr", "4j", 0.5, 0, 0.3332], ["Fe", "2c", 0.5, 0.5, 0]], "relaxed_in": "r²SCAN", "starting_structure": "a guess, made by putting other elements into a known structure and scaling its cell"}, "values": {"sites": null}, "ground_state": {"method": "r²SCAN", "program": "dft", "energy_above_hull_meV_per_atom": 154, "magnetic_order": "ferrimagnetic", "kind_of_order_is_decided_in_this_method": false}, "notes_on_the_results": {"notes": ["The gradients are for atoms at rest. Vzz is the tensor's principal value of largest size, in 10²¹ V/m², and η its asymmetry. C_Q is the size of eQVzz/h, for ⁹³Nb, which has spin 9/2 and Q = −320 mb (Stone, IAEA, INDC(NDS)-0833, 2021). A site's number counts its element's sites in the structure's order. None is given as a value, since a gradient at Nb didn't settle.", "At Nb1, Vzz = −0.78 along a and η = 0.52, so ⁹³Nb has C_Q = 6.04 MHz and its highest NQR line at 0.985 MHz.", "The gradient at Nb2 didn't settle, since its Vzz of about −0.29 changes by 0.10 on a coarser mesh of k-points.", "By Löwdin's projections, Nb1's d orbitals hold 4.34 electrons, and dxy + dx²−y² − (dxz + dyz)/2 − dz² is +0.05, with z along the axis of Vzz. These counts move charge from anions to cations, so they compare only between sites with like neighbours, and to about 0.03 electron. A positive imbalance makes Vzz more positive, but uneven p orbitals, which aren't counted, often outweigh it.", "Vzz at other sites: Cr1 +1.43, Cr2 −0.13, Cr3 −0.93, Fe −0.30.", "At another element's site that isn't called unsure, a coarser mesh of k-points may change the gradient by up to a quarter, or by 0.04 × 10²¹ V/m² where it is small.", "The remaining notes are on the crystal's structure and ground state.", "The magnetic order is undecided, since the lowest states are too close to rank with confidence."]}, "run_times": {"this_property": ["r²SCAN single point with electric field gradients, 2 runs (12 atoms, spin-polarised): 87 s (480 k-points) and 93 s (1,125 k-points) on 16 vCPUs.", "r²SCAN single point (12 atoms, 480 k-points, spin-polarised): 84 s on 16 vCPUs (AMD EPYC).", "Together these used 70 vCPU-minutes."]}}